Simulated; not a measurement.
{"formula": "Cr2Si2O7", "space_group": "C2/m", "property": "relaxed structure and formation energy", "method": {"name": "r²SCAN+U (U = 1 eV on Cr)", "program": "dft", "known_error": "On oxides and halides with a U in our tests, it missed measured formation enthalpies by 0.03 eV per atom and volumes by 1% on average. Its competing phases and elements may have used any of our builds. Put on one zero, their energies agreed within 0.13 meV per atom in nine of ten, but about one magnetic run in fifty ended in another state."}, "notes": ["A learned potential took the relaxation's first steps, and DFT finished it. No distortion of lower symmetry was looked for, except any that an order of spins or orbitals brings, so the crystal may be unstable against one.", "The hull is built from a list of measured and predicted phases of these elements, in the same method. Most of those were relaxed by a learned potential and then loosely by DFT, which in a few left the potential's cell as it was.", "The energies of the metals with a U, and of O₂, F₂ and Cl₂, each have a shift that is fitted to measured formation enthalpies.", "A label such as O1 counts that element's sites, in the structure's order.", "The formation energy is relative to Cr's fitted energy, diamond Si and O₂'s fitted energy.", "Our list of phases has no other structure of this formula, so none was compared.", "In our tests on oxides, the gap in r²SCAN with a U missed measured ones by 0.5 eV on average, and was about as often too wide as too narrow.", "r²SCAN+U can choose the wrong magnetic order, or give one to a crystal that really has none."], "caution": "Some of these results are doubtful; see the notes after them.", "structure": {"cell": {"a": 6.175, "b": 8.244, "c": 4.623, "beta": 101.5}, "sites": [["Cr", "4g", 0, 0.3155, 0], ["Si", "4i", 0.232, 0, 0.4048], ["O", "2c", 0, 0, 0.5], ["O", "4i", 0.3988, 0, 0.7305], ["O", "8j", 0.2406, 0.1651, 0.2122]], "relaxed_in": "r²SCAN+U (U = 1 eV on Cr)", "before_relaxation": {"source": "a calculated one from the Alexandria database", "space_group": "C2/m", "cell": {"a": 6.24, "b": 8.406, "c": 4.676, "beta": 101.49}, "sites": [["Cr", "4g", 0, 0.3152, 0], ["Si", "4i", 0.2318, 0, 0.4038], ["O", "2c", 0, 0, 0.5], ["O", "4i", 0.4, 0, 0.7285], ["O", "8j", 0.2391, 0.1641, 0.2122]]}}, "values": {"formation_energy_eV_per_atom": -2.696, "energy_above_hull_meV_per_atom": 86, "band_gap_eV": 3.12, "gap_is_direct": false, "least_direct_gap_eV": 3.19, "density_g_per_cm3": 3.92, "volume_Å3_per_atom": 10.48, "magnetic_order": "antiferromagnetic", "kind_of_order_is_decided_in_this_method": true, "net_moment_μB_per_formula_unit": 0.0, "dimensions_of_bonding": 3, "is_polar": false, "nearest_neighbours_Å": {"Si–O": 1.58, "Cr–O": 1.99}, "neighbours": {"Cr": "6 O (2 at 1.99, 2 at 2.03 and 2 at 2.04 Å)", "Si": "4 O (1 at 1.58, 2 at 1.63 and 1 at 1.65 Å) [SiO₄ tetrahedron, angles 100 to 115°]", "O1": "2 Si at 1.58 Å (180° apart)", "O2": "1 Si at 1.65 Å and 2 Cr at 1.99 Å", "O3": "1 Si at 1.63 Å and 2 Cr at 2.03 and 2.04 Å"}, "shortest_distances_of_other_pairs_Å": {"Cr–Cr": 3.04, "Cr–Si": 3.13, "Si–Si": 3.16}, "lowest_mixture_of_other_formulas": [{"formula": "SiO2", "space_group": "P3_221", "share_of_atoms": 0.545, "formation_energy_eV_per_atom": -3.12, "structure_is_from": "the Materials Project"}, {"formula": "Cr2O3", "space_group": "R-3c", "share_of_atoms": 0.455, "formation_energy_eV_per_atom": -2.375, "structure_is_from": "the Materials Project"}], "energy_above_that_mixture_meV_per_atom": 86}, "notes_on_the_results": {"notes": ["Through its 6 O, Cr shares edges with 3 Cr, and corners with 6 Si. Through its 4 O, Si shares corners with 6 Cr and 1 Si (Si–O–Si 180°).", "In rougher runs, whose k-points may differ, another magnetic order lies only 0.1 meV per Cr below the one that is given, and has a gap in r²SCAN+U that is about 0.3 eV narrower.", "Occupations of the d shells' natural orbitals, out of 1 for each spin, with U = 1 eV on Cr: Cr, majority 0.98 × 3, 0.28 × 2 and minority 0.22, 0.21, 0.09, 0.08, 0.07.", "The band gap is indirect, from a point near k = (0.3, 0, −0.25) to the zone-boundary point k = (0, 1, 0.5). The least direct gap lies at a point near k = (0.41, 0, −0.26). Here k is in the reciprocal axes of the conventional cell."]}, "run_times": {"relaxation_and_ground_state": ["The learned potential PET-OMat, first guess at the structure, which DFT may not use (11 atoms): 8 s on 4 vCPUs (AMD EPYC).", "r²SCAN+U single point, 11 runs: from 9 s (11 atoms, 60 k-points, light settings) to 21 s (22 atoms, 32 k-points, spin-polarised, light settings) on 4 vCPUs (Intel Xeon), summing to 2.8 min.", "r²SCAN+U single point, 6 runs (spin-polarised): from 5 s (22 atoms, 32 k-points, light settings) to 37 s (11 atoms, 360 k-points) on 16 vCPUs, summing to 69 s.", "r²SCAN+U relaxation, 2 runs (11 atoms, 80 k-points, spin-polarised): 9 s (5 steps) and 10 s (6 steps) on 16 vCPUs.", "r²SCAN+U single point with band energies, 3 runs (11 atoms, 360 k-points, spin-polarised): from 10 s (bands at 10 k-points) to 16 s (bands at 174 k-points) on 16 vCPUs (AMD EPYC), summing to 40 s.", "Together these used 46 vCPU-minutes."]}}